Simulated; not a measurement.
{"formula": "Cu6AuGe2", "space_group": "Immm", "property": "relaxed structure and formation energy", "method": {"name": "r²SCAN", "program": "dft", "known_error": "On alloys and other crystals with few anions or none in our tests, it missed measured formation enthalpies by 0.05 eV per atom and volumes by 1.5% on average. Its competing phases and elements may have used any of our builds. Put on one zero, their energies agreed within 0.13 meV per atom in nine of ten, but about one magnetic run in fifty ended in another state."}, "notes": ["A learned potential took the relaxation's first steps, and DFT finished it. No distortion of lower symmetry was looked for, except any that an order of spins or orbitals brings, so the crystal may be unstable against one.", "The values with spin–orbit coupling rest on a further run, with no atom moved. All the others leave it out.", "The hull is built from a list of measured and predicted phases of these elements, in the same method. Most of those were relaxed by a learned potential and then loosely by DFT, which in a few left the potential's cell as it was.", "In our tests the cohesive energies of 22 transition metals missed by 0.4 eV per atom on average, and a compound carries its elements' errors in proportion.", "The states at the Fermi level are averaged over about 0.1 eV.", "A label such as Cu1 counts that element's sites, in the structure's order.", "The formation energy is relative to fcc Cu, fcc Au and diamond Ge.", "Our list of phases has no other structure of this formula, so none was compared."], "structure": {"cell": {"a": 2.755, "b": 7.054, "c": 12.4}, "sites": [["Cu", "4g", 0, 0.3298, 0], ["Cu", "8l", 0, 0.1751, 0.174], ["Au", "2b", 0, 0.5, 0.5], ["Ge", "4i", 0, 0, 0.3475]], "relaxed_in": "r²SCAN", "before_relaxation": {"source": "a calculated one from the Alexandria database", "space_group": "Immm", "cell": {"a": 2.772, "b": 7.16, "c": 12.602}, "sites": [["Cu", "4g", 0, 0.3294, 0], ["Cu", "8l", 0, 0.1745, 0.1741], ["Au", "2b", 0, 0.5, 0.5], ["Ge", "4i", 0, 0, 0.3476]]}}, "values": {"formation_energy_eV_per_atom": 0.097, "energy_above_hull_meV_per_atom": 116, "cohesive_energy_eV_per_atom": 3.74, "band_gap_eV": 0.0, "states_at_fermi_level_per_eV_per_atom": 0.25, "unenhanced_sommerfeld_coefficient_mJ_per_K2_per_mol_of_atoms": 0.58, "density_g_per_cm3": 9.97, "volume_Å3_per_atom": 13.39, "magnetic_order": "none", "formation_energy_with_spin_orbit_eV_per_atom": 0.093, "band_gap_with_spin_orbit_eV": 0.0, "states_at_fermi_level_with_spin_orbit_per_eV_per_atom": 0.25, "dimensions_of_bonding": 3, "is_polar": false, "nearest_neighbours_Å": {"Cu–Cu": 2.4, "Cu–Ge": 2.48, "Cu–Au": 2.7}, "neighbours": {"Cu1": "5 Cu (1 at 2.40, 2 at 2.42 and 2 at 2.75 Å), 4 Ge at 2.63 Å and 2 Au at 2.70 Å", "Cu2": "6 Cu at 2.42 to 2.75 Å, 3 Ge (1 at 2.48 and 2 at 2.69 Å) and 2 Au at 2.84 Å", "Au": "12 Cu (4 at 2.70 and 8 at 2.84 Å) and 2 Au at 2.75 Å", "Ge": "10 Cu (2 at 2.48, 4 at 2.63 and 4 at 2.69 Å) and 2 Ge at 2.75 Å"}, "lowest_mixture_of_other_formulas": [{"formula": "Cu3Au", "space_group": "Pm-3m", "share_of_atoms": 0.444, "formation_energy_eV_per_atom": -0.041, "structure_is_from": "the Materials Project"}, {"formula": "Cu", "share_of_atoms": 0.333}, {"formula": "Ge", "share_of_atoms": 0.222}], "energy_above_that_mixture_meV_per_atom": 116}, "notes_on_the_results": {"notes": ["No lower state came from starting with parallel spins."]}, "run_times": {"relaxation_and_ground_state": ["The learned potential PET-MAD, first guess at the structure, which DFT may not use (9 atoms): 11 s on 4 vCPUs (Intel Xeon).", "r²SCAN single point, 5 runs (9 atoms): from 10 s (80 k-points, spin-polarised) to 29 s (768 k-points) on 4 vCPUs (Intel Xeon), summing to 88 s.", "r²SCAN relaxation, 2 runs (9 atoms, 5 steps): 10 s (320 k-points) and 22 s (768 k-points) on 16 vCPUs (Intel Xeon).", "r²SCAN single point with band energies (9 atoms, 480 k-points, bands at 307 k-points): 18 s on 16 vCPUs (Intel Xeon).", "r²SCAN single point with density of states (9 atoms, 192 k-points, 1,536-point k-mesh for the density of states): 11 s on 16 vCPUs (Intel Xeon).", "r²SCAN+SOC single point with density of states (9 atoms, 192 k-points, 1,536-point k-mesh for the density of states): 43 s on 16 vCPUs (Intel Xeon).", "Together these used 34 vCPU-minutes."]}}